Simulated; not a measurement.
{"formula": "MgFeGe2", "space_group": "Cmcm", "property": "electric field gradients and quadrupole couplings", "method": {"name": "r²SCAN", "program": "dft", "known_error": "In our tests on 74 crystals, none a known magnet or with a U, 83 quadrupole couplings lay typically 10% from the measured ones, but small ones can be far off, and in four salts with nearly degenerate d orbitals Fe's Mössbauer splittings were mostly 1.6 to 3 times too large."}, "notes": ["The gradients are for atoms at rest. Vzz is the tensor's principal value of largest size. A coupling is the size of eQVzz/h, for the isotope's tabulated quadrupole moment Q (Stone, IAEA, INDC(NDS)-0833, 2021).", "The gradients are those of the magnetic state, whose order, uneven filling of the orbitals or slight distortion can give a site a gradient or an asymmetry that the structure's symmetry forbids. Where it makes a site's atoms differ, the largest is given. An NQR line leaves out the hyperfine field of that order, which would split it.", "The remaining notes are on the crystal's structure and ground state.", "r²SCAN puts the magnetic metals Cr, Fe and Co too low in energy beside many of their compounds, so one that has been made can seem unstable, most of all where that element is among its competing phases.", "r²SCAN can give a metal moments that are too large, or that the real one lacks, and can choose the wrong order."], "caution": "Some of these results are doubtful; see the notes after them.", "values": {"sites": {"Mg": {"Vzz_1e21_V_per_m2": -2.05, "asymmetry": 0.68, "Vzz_axis": "along b (towards a neighbouring Fe)", "isotope": "25Mg", "quadrupole_coupling_size_MHz": 9.84, "highest_NQR_line_MHz": 2.75}, "Fe": {"Vzz_1e21_V_per_m2": 4.82, "asymmetry": 0.02}, "Ge": {"Vzz_1e21_V_per_m2": 11.2, "asymmetry": 0.77, "isotope": "73Ge", "quadrupole_coupling_size_MHz": 53.3, "highest_NQR_line_MHz": 8.44}}}, "structure": {"cell": {"a": 3.44, "b": 9.592, "c": 7.56}, "sites": [["Mg", "4c", 0, 0.0563, 0.25], ["Fe", "4c", 0, 0.7789, 0.25], ["Ge", "8f", 0, 0.3534, 0.0399]], "relaxed_in": "r²SCAN", "starting_structure": "a calculated one from the Alexandria database"}, "ground_state": {"method": "r²SCAN", "program": "dft", "energy_above_hull_meV_per_atom": 155, "magnetic_order": "antiferromagnetic"}, "notes_on_the_results": {"notes": ["At Fe and Ge, a coarser mesh of k-points may change the gradient by up to a quarter, or by 0.04 × 10²¹ V/m² where it is small."]}, "run_times": {"this_property": ["r²SCAN single point with electric field gradients, 2 runs (16 atoms, spin-polarised): 60 s (360 k-points) and 1.9 min (780 k-points) on 16 vCPUs (AMD EPYC)."]}}